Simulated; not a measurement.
{"formula": "LiSrInAs2", "space_group": "C2/m", "property": "electric field gradients and quadrupole couplings", "method": {"name": "r²SCAN+rVV10", "program": "dft", "known_error": "In our tests on 74 crystals, 83 quadrupole couplings of various elements lay typically 10% from the measured ones, and within 25% four times in five, though small ones can be far off."}, "notes": ["The gradients are for atoms at rest. Vzz is the tensor's principal value of largest size. A coupling is the size of eQVzz/h, for the isotope's tabulated quadrupole moment Q (Stone, IAEA, INDC(NDS)-0833, 2021). A site's number counts its element's sites in the structure's order.", "Spin–orbit coupling is left out, which can move the gradients at and beside In. In our tests it moved some heavy elements' by next to nothing, and Bi's in Bi₂Se₃ by over half."], "caution": "Some of these results are doubtful; see the notes after them.", "values": {"sites": {"Li": {"Vzz_1e21_V_per_m2": 0.08, "asymmetry": 0.43, "isotope": "7Li", "quadrupole_coupling_size_MHz": 0.077, "highest_NQR_line_MHz": 0.04}, "Sr": {"Vzz_1e21_V_per_m2": -7.17, "asymmetry": 0.6, "isotope": "87Sr", "quadrupole_coupling_size_MHz": 52.8, "highest_NQR_line_MHz": 8.54}, "In": {"Vzz_1e21_V_per_m2": 7.57, "asymmetry": 0.62, "isotope": "115In", "quadrupole_coupling_size_MHz": 141, "highest_NQR_line_MHz": 22.8}, "As1": {"Vzz_1e21_V_per_m2": -12.5, "asymmetry": 0.96, "Vzz_axis": "at 30° to its shortest bond (to Li)", "isotope": "75As", "quadrupole_coupling_size_MHz": 94.1, "highest_NQR_line_MHz": 53.8}, "As2": {"Vzz_1e21_V_per_m2": -16.2, "asymmetry": 0.63, "Vzz_axis": "along b", "isotope": "75As", "quadrupole_coupling_size_MHz": 122, "highest_NQR_line_MHz": 64.7}}}, "structure": {"cell": {"a": 13.321, "b": 4.331, "c": 9.073, "beta": 98.43}, "sites": [["Li", "4i", 0.1761, 0, 0.0601], ["Sr", "4i", 0.1653, 0, 0.6813], ["In", "4i", 0.4388, 0, 0.8121], ["As", "4i", 0.1373, 0, 0.3386], ["As", "4i", 0.3685, 0, 0.0841]], "relaxed_in": "r²SCAN+rVV10", "starting_structure": "a calculated one from the Alexandria database"}, "ground_state": {"method": "r²SCAN+rVV10", "program": "dft", "energy_above_hull_meV_per_atom": 81, "magnetic_order": "none"}, "notes_on_the_results": {"notes": ["By Löwdin's projections, As1's p orbital along the axis of Vzz holds 1.51 electrons, and the two across it 1.25 each on average; As2's p orbital along the axis of Vzz holds 1.59 electrons, and the two across it 1.30 each on average. These counts move charge from anions to cations, so they compare only between sites with like neighbours, and to about 0.03 electron. In our tests such counts followed large changes of a gradient, but not always those of about 10%.", "Where the asymmetry is near 1, Vzz's sign and axis say little.", "The remaining notes are on the crystal's structure and ground state.", "The crystal lies 81 meV per atom above another structure of this formula, one from our own calculations in space group P3m1.", "At its size, the gap in r²SCAN+rVV10 is typically 20 to 40% too narrow, by our tests, and can be under half the real one."]}, "run_times": {"this_property": ["r²SCAN+rVV10 single point with electric field gradients (10 atoms, 162 k-points): 9 s on 16 vCPUs (Intel Xeon).", "r²SCAN+rVV10 single point (10 atoms, 162 k-points): 11 s on 16 vCPUs (Intel Xeon).", "Together these used 5.3 vCPU-minutes."]}}